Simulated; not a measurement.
{"formula": "Pb6Sb6S17", "space_group": "P2_12_12", "property": "electric field gradients and quadrupole couplings", "method": {"name": "r²SCAN", "program": "dft", "known_error": "In our tests on 74 crystals, 83 quadrupole couplings of various elements lay typically 10% from the measured ones, and within 25% four times in five, though small ones can be far off."}, "notes": ["The gradients are for atoms at rest. Vzz is the tensor's principal value of largest size. A coupling is the size of eQVzz/h, for the isotope's tabulated quadrupole moment Q (Stone, IAEA, INDC(NDS)-0833, 2021). A site's number counts its element's sites in the structure's order.", "Spin–orbit coupling is left out, which can move the gradients at and beside Pb and Sb. In our tests it moved some heavy elements' by next to nothing, and Bi's in Bi₂Se₃ by over half.", "We haven't compared a gradient at Pb1, Pb2 and Pb3 with measurement, so the known error doesn't cover it."], "caution": "Some of these results are doubtful; see the notes after them.", "structure": {"cell": {"a": 15.634, "b": 23.186, "c": 4.06}, "sites": [["Pb", "4c", 0.0763, 0.1275, -0.0108], ["Pb", "4c", 0.1939, 0.2925, -0.0041], ["Pb", "4c", 0.1969, 0.9628, 0.9911], ["Sb", "4c", 0.0435, 0.7374, 0.4382], ["Sb", "4c", 0.074, 0.4265, 0.4392], ["Sb", "4c", 0.1745, 0.5989, 0.4896], ["S", "2a", 0, 0, 0.7704], ["S", "4c", 0.0309, 0.3447, 1.0289], ["S", "4c", 0.0426, 0.93, 0.4949], ["S", "4c", 0.1015, 0.2211, 0.4962], ["S", "4c", 0.0867, 0.8064, 0.0094], ["S", "4c", 0.1264, 0.4999, 1.0274], ["S", "4c", 0.1874, 0.0523, 0.4834], ["S", "4c", 0.2168, 0.3833, 0.5068], ["S", "4c", 0.2183, 0.6625, 0.016]], "relaxed_in": "r²SCAN", "starting_structure": "a measured one from the Crystallography Open Database"}, "values": {"sites": {"Pb1": {"Vzz_1e21_V_per_m2": 7.05, "asymmetry": 0.5}, "Pb2": {"Vzz_1e21_V_per_m2": -10.5, "asymmetry": 0.53}, "Pb3": {"Vzz_1e21_V_per_m2": 6.82, "asymmetry": 0.73}, "Sb1": {"Vzz_1e21_V_per_m2": -24.6, "asymmetry": 0.67, "Vzz_axis": "at 44° to its shortest bond (to S)", "isotope": "121Sb", "quadrupole_coupling_size_MHz": 322, "highest_NQR_line_MHz": 90.0}, "Sb2": {"Vzz_1e21_V_per_m2": -20.7, "asymmetry": 0.31, "Vzz_axis": "at 36° to its shortest bond (to S)", "isotope": "121Sb", "quadrupole_coupling_size_MHz": 272, "highest_NQR_line_MHz": 80.0}, "Sb3": {"Vzz_1e21_V_per_m2": -25.8, "asymmetry": 0.44, "Vzz_axis": "at 29° to its shortest bond (to S)", "isotope": "121Sb", "quadrupole_coupling_size_MHz": 339, "highest_NQR_line_MHz": 98.2}, "S1": {"Vzz_1e21_V_per_m2": -26.2, "asymmetry": 0.56, "isotope": "33S", "quadrupole_coupling_size_MHz": 43.9, "highest_NQR_line_MHz": 23.1}, "S2": {"Vzz_1e21_V_per_m2": -7.07, "asymmetry": 0.99, "isotope": "33S", "quadrupole_coupling_size_MHz": 11.9, "highest_NQR_line_MHz": 6.83}, "S3": {"Vzz_1e21_V_per_m2": 23.1, "asymmetry": 0.06, "isotope": "33S", "quadrupole_coupling_size_MHz": 38.8, "highest_NQR_line_MHz": 19.4}, "S4": {"Vzz_1e21_V_per_m2": 8.88, "asymmetry": 0.23, "isotope": "33S", "quadrupole_coupling_size_MHz": 14.9, "highest_NQR_line_MHz": 7.52}, "S5": {"Vzz_1e21_V_per_m2": 9.73, "asymmetry": 0.56, "isotope": "33S", "quadrupole_coupling_size_MHz": 16.3, "highest_NQR_line_MHz": 8.58}, "S6": {"Vzz_1e21_V_per_m2": 8.99, "asymmetry": 0.73, "isotope": "33S", "quadrupole_coupling_size_MHz": 15.1, "highest_NQR_line_MHz": 8.18}, "S7": {"Vzz_1e21_V_per_m2": 10.0, "asymmetry": 0.17, "isotope": "33S", "quadrupole_coupling_size_MHz": 16.8, "highest_NQR_line_MHz": 8.45}, "S8": {"Vzz_1e21_V_per_m2": 8.95, "asymmetry": 0.17, "isotope": "33S", "quadrupole_coupling_size_MHz": 15.0, "highest_NQR_line_MHz": 7.55}, "S9": {"Vzz_1e21_V_per_m2": -13.1, "asymmetry": 0.71, "isotope": "33S", "quadrupole_coupling_size_MHz": 21.9, "highest_NQR_line_MHz": 11.8}}}, "ground_state": {"method": "r²SCAN", "program": "dft", "energy_above_hull_meV_per_atom": 10, "magnetic_order": "none"}, "notes_on_the_results": {"notes": ["By Löwdin's projections, Sb1's p orbital along the axis of Vzz holds 0.93 electrons, and the two across it 0.74 each on average; Sb2's p orbital along the axis of Vzz holds 0.92 electrons, and the two across it 0.74 each on average; Sb3's p orbital along the axis of Vzz holds 0.93 electrons, and the two across it 0.74 each on average. These counts move charge from anions to cations, so they compare only between sites with like neighbours, and to about 0.03 electron. In our tests an imbalance of under 0.2 electron followed the gradient poorly.", "Where the asymmetry is near 1, Vzz's sign and axis say little.", "The remaining notes are on the crystal's structure and ground state.", "Without spin–orbit coupling, a narrow gap in r²SCAN of a compound of Sb, Te, Hg or Tl can be too wide as well as too narrow."]}, "run_times": {"this_property": ["r²SCAN single point with electric field gradients (58 atoms, 28 k-points): 95 s on 16 vCPUs (Intel Xeon).", "r²SCAN single point (58 atoms, 28 k-points): 94 s on 16 vCPUs (AMD EPYC).", "Together these used 50 vCPU-minutes."]}}